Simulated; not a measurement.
{"reaction": "Mo(C6H6)2 → Mo(C6H6) + C6H6", "what": "Loss of C6H6 from bis(benzene)molybdenum as a neutral molecule, in the gas", "ligands": {"C6H6": "benzene"}, "about": "Each species is calculated as one uncharged molecule in vacuum, in its lowest form found, whatever its form in a real solid, liquid or vapour. Molecules are chosen to fill series, and some have never been made.", "series": ["Loss of C6H6 from M(C6H6)2 as a neutral molecule, in the gas"], "method": {"program": "The DFT code, in Gaussian basis sets, with all electrons and scalar relativity (X2C).", "structures": "Shapes, conformers and spins were searched with the learned potential OrbMol-v2. The lowest few of each spin were then relaxed in PBE0-D3(BJ), which also gave the harmonic vibrations. That used x2c-TZVPPall on C and H, and the energies' basis on other atoms.", "energies": "Single points on those structures, each with a search for lower electronic states, in x2c-TZVPPall (quadruple zeta from K on) with added diffuse functions, and with no counterpoise correction. Open shells are unrestricted, and so is a singlet where that lowers it. Each species has the spin that is lowest in ωB97M-V, which is the main method. ωB97M(2) is a double hybrid. Its second-order term can fail badly for a partly filled d shell, above all in the first row.", "CCSD(T)": "On restricted Hartree–Fock orbitals, in x2c-TZVPPall, plus MP2's change on going to x2c-QZVPPall with added diffuse functions. Hf to Hg instead have cc-pwCVTZ-PP and cc-pwCVQZ-PP, with core potentials. The valence is correlated, with any shells just under it, and the rest is frozen. It isn't extrapolated to a complete basis.", "thermal_terms": "An ideal gas at 1 bar, of rigid rotors with PBE0-D3(BJ)'s unscaled harmonic vibrations. The entropy of modes under about 100 cm⁻¹ is damped by Grimme's formula. Only one conformer counts, so entropies and free energies of floppy molecules are rough. All the methods share these terms, and the spin–orbit shift.", "charges_and_bond_orders": "Intrinsic charges and spin populations come from the DFT code's own form of intrinsic atomic orbitals, and bond orders are Wiberg–Mayer indices in similar orbitals.", "spin_orbit_coupling": "Its shift is that of self-consistent two-component PBE0, in a triple-zeta basis with spin–orbit core potentials on heavy atoms. A light degenerate radical has its first-order lowering instead, and a free F, Cl or Br atom has its hydride's shift plus that lowering (an atom's from the DFT code's built-in PBE atom)."}, "check_against_measurements": "This reaction counts as unchecked, as the check had too few cases like it. On 25 measured binding enthalpies of neutral ligands (mostly CO on transition metals, and amines and ethers on group 13), ωB97M-V is off by a mean of 13 kJ/mol (12%), and misses the marks that were set beforehand.", "check_of_the_search": "Of 139 random reactions that were searched again, with 2.5 times the effort and other random starts, 0 of 263 species and 2 of 32 saddles came out over 4 kJ/mol lower. The largest fall in a barrier was 41 kJ/mol (13%). The reaction enthalpies moved by a mean of 0.1 kJ/mol (0.04%). That leaves out 1 whose repeat hadn't ended.", "doubts": ["Some of these results are doubtful; see the notes after them."], "products_less_reactants": {"enthalpy_at_298_K_kJ_per_mol": {"ωB97M-V": 329.0, "PBE0-D3(BJ)": 342.0, "r²SCAN-D4": 346.4, "ωB97M(2)": 376.8, "CCSD(T)": 367.3}, "agreement": "The 5 values agree on its sign. They span 48 kJ/mol, or 15% of ωB97M-V's.", "its_parts_kJ_per_mol": {"ωB97M-V electronic energy": 334.6, "spin–orbit shift": -0.6, "PBE0-D3(BJ) zero-point energy": -6.0, "heating to 298 K": 0.9}, "PBE0-D3(BJ)_entropy_at_298_K_J_per_mol_K": 181, "ωB97M-V_Gibbs_energy_at_1_bar_kJ_per_mol": {"298 K": 275, "500 K": 238, "700 K": 201}, "D3(BJ)_dispersion's_part_of_PBE0's_value_kJ_per_mol": 21.0}, "the_broken_bond_in_PBE0-D3(BJ)": {"ligand": "C6H6", "binds": "by 6 of its 6 possible donor atoms", "distances_Å": {"Mo–C": [2.264, 2.264, 2.264, 2.264, 2.264, 2.264]}, "sum_of_those_bonds'_orders": 2.04, "ligand's_intrinsic_charge_e": -0.19, "ligand's_Bader_charge_e": -0.47, "electronic_energy_to_part_the_unrelaxed_fragments_kJ_per_mol": 388, "their_relaxation_afterwards_kJ_per_mol": {"the rest": -29, "the ligand": -10}}, "ceilings_on_the_rate": {"method": "A rough ceiling, as no path was searched: the equilibrium constant, times the rate at which the two products would rejoin if every collision of hard spheres 5 Å across did so, and at most kT/h. A barrier to rejoining, a change of spin or the need to line up makes the real rate lower, perhaps by powers of ten. It's the forward rate alone, in the high-pressure limit, so a small molecule at a reactor's pressure can be far slower, and a surface far faster. The rates aren't checked against measurements, and an error of 10 kJ/mol changes one 8-fold at 300 °C. The methods share their entropies, whose error can be tenfold too, and isn't in the spread.", "200 °C": {"log10_of_the_rate_per_s": {"ωB97M-V": -17.1, "PBE0-D3(BJ)": -18.5, "r²SCAN-D4": -19.0, "ωB97M(2)": -22.3, "CCSD(T)": -21.3}, "spread_across_methods_in_powers_of_ten": 5.3, "in_ωB97M-V": {"set_by": "the products' parting", "ΔH_kJ_per_mol": 326, "log10_of_the_prefactor_of_exp(−ΔH/RT)_per_s": 19.0}}, "300 °C": {"log10_of_the_rate_per_s": {"ωB97M-V": -10.8, "PBE0-D3(BJ)": -11.9, "r²SCAN-D4": -12.3, "ωB97M(2)": -15.1, "CCSD(T)": -14.2}, "spread_across_methods_in_powers_of_ten": 4.4, "in_ωB97M-V": {"set_by": "the products' parting", "ΔH_kJ_per_mol": 325, "log10_of_the_prefactor_of_exp(−ΔH/RT)_per_s": 18.8}}, "400 °C": {"log10_of_the_rate_per_s": {"ωB97M-V": -6.3, "PBE0-D3(BJ)": -7.4, "r²SCAN-D4": -7.7, "ωB97M(2)": -10.1, "CCSD(T)": -9.3}, "spread_across_methods_in_powers_of_ten": 3.7, "in_ωB97M-V": {"set_by": "the products' parting", "ΔH_kJ_per_mol": 323, "log10_of_the_prefactor_of_exp(−ΔH/RT)_per_s": 18.7}}}, "species": [{"species": "Mo(C6H6)2", "name": "bis(benzene)molybdenum", "formula": "C12H12Mo", "spin": "singlet", "spins_tried": ["singlet", "triplet", "quintet"], "starts_relaxed": {"by the learned potential": 46, "by DFT, until clearly higher": 5}, "in_PBE0-D3(BJ)": {"bonds_to_the_centre": [{"ligand": "C6H6", "count": 2, "binds": "by 6 of its 6 possible donor atoms", "distances_Å": {"Mo–C": [2.264, 2.264, 2.264, 2.264, 2.264, 2.264]}, "sum_of_those_bonds'_orders": 2.04, "ligand's_intrinsic_charge_e": -0.19}], "angles_degrees": {"C6H6–Mo–C6H6": [180]}, "centre's_charge_e": {"intrinsic": 0.38, "Bader": 0.95}, "dipole_moment_D": 0.0, "highest_filled_level_eV": -4.1, "orbital_gap_eV": 3.54, "zero_point_energy_kJ_per_mol": 535.7, "entropy_at_298_K_J_per_mol_K": 390, "strongest_harmonic_infrared_bands_[cm⁻¹,km/mol]": [[383, 146], [450, 81], [802, 47], [999, 22], [3204, 205]], "atoms_Å": "Mo 0.000 0.000 0.000; C -0.462 1.342 -1.764; C -1.382 0.269 -1.773; C -0.913 -1.065 -1.777; C 0.477 -1.325 -1.773; C 1.396 -0.251 -1.764; C 0.927 1.082 -1.760; H -0.822 2.363 -1.747; H -2.446 0.468 -1.763; H -1.617 -1.887 -1.771; H 0.836 -2.346 -1.764; H 2.460 -0.451 -1.748; H 1.631 1.904 -1.740; C -0.926 -1.083 1.760; C 0.463 -1.342 1.764; C 1.383 -0.268 1.773; C 0.912 1.065 1.777; C -0.477 1.324 1.773; C -1.397 0.250 1.764; H -1.630 -1.905 1.740; H 0.824 -2.362 1.747; H 2.447 -0.466 1.763; H 1.616 1.888 1.771; H -0.838 2.345 1.764; H -2.461 0.449 1.748"}}, {"species": "Mo(C6H6)", "name": "(benzene)molybdenum", "formula": "C6H6Mo", "spin": "singlet", "spins_tried": ["singlet", "triplet", "quintet", "septet"], "starts_relaxed": {"by the learned potential": 172, "by DFT, until clearly higher": 4}, "in_PBE0-D3(BJ)": {"bonds_to_the_centre": [{"ligand": "C6H6", "count": 1, "binds": "by 6 of its 6 possible donor atoms", "distances_Å": {"Mo–C": [2.154, 2.155, 2.155, 2.155, 2.155, 2.155]}, "sum_of_those_bonds'_orders": 3.42, "ligand's_intrinsic_charge_e": -0.43}], "centre's_charge_e": {"intrinsic": 0.43, "Bader": 0.79}, "dipole_moment_D": 3.17, "highest_filled_level_eV": -4.3, "orbital_gap_eV": 2.79, "zero_point_energy_kJ_per_mol": 264.6, "entropy_at_298_K_J_per_mol_K": 303, "strongest_harmonic_infrared_bands_[cm⁻¹,km/mol]": [[412, 6], [820, 29], [847, 115], [1000, 43], [3184, 98]], "atoms_Å": "Mo 0.000 0.000 0.000; C 1.687 -1.151 -0.686; C 2.042 0.228 -0.648; C 1.227 1.192 -1.309; C 0.057 0.776 -2.009; C -0.298 -0.604 -2.047; C 0.517 -1.567 -1.385; H 2.275 -1.877 -0.136; H 2.900 0.551 -0.069; H 1.464 2.247 -1.232; H -0.594 1.515 -2.464; H -1.218 -0.913 -2.530; H 0.216 -2.609 -1.364"}}, {"species": "C6H6", "name": "benzene", "formula": "C6H6", "smiles": "c1ccccc1", "spin": "singlet"}], "notes_on_the_results": {"doubts": ["ωB97M-V's reaction energy is 38 kJ/mol below CCSD(T)'s 373 (both electronic), so the main value is unsure."]}, "run_times": ["search over shapes, conformers and spins, with the learned potential OrbMol-v2, 3 runs (12 to 25 atoms): 19 to 154 s each on 4 vCPUs (AMD EPYC, Intel Xeon).", "PBE0-D3(BJ) relaxations and vibrations, in the DFT code (25 atoms): 518 s on 16 vCPUs (AMD EPYC).", "single points in four functionals, with PBE0's charges and bond orders, in the DFT code, 2 runs (25 atoms): 485 to 886 s each on 16 vCPUs (AMD EPYC, Intel Xeon).", "PBE0-D3(BJ) relaxation along soft imaginary modes, and vibrations, in the DFT code (25 atoms): 1,259 s on 16 vCPUs (Intel Xeon).", "PBE0-D3(BJ) relaxations and vibrations, in the DFT code (13 atoms): 354 s on 8 vCPUs (AMD EPYC).", "single points in four functionals, with PBE0's charges and bond orders, in the DFT code (13 atoms): 722 s on 8 vCPUs (AMD EPYC).", "PBE0-D3(BJ) relaxations and vibrations, in the DFT code (12 atoms): 37 s on 4 vCPUs (AMD EPYC).", "single points in four functionals, with PBE0's charges and bond orders, in the DFT code (12 atoms): 59 s on 4 vCPUs (AMD EPYC).", "PBE0 single points without and with spin–orbit coupling, in the DFT code (25 atoms): 48 s on 8 vCPUs (AMD EPYC).", "CCSD(T) in a triple-zeta basis, and MP2 in a quadruple-zeta one, in the DFT code (25 atoms): 65 s on one H100.", "PBE0 single points without and with spin–orbit coupling, in the DFT code, 2 runs (12 to 13 atoms): 6 to 44 s each on 4 vCPUs (AMD EPYC).", "CCSD(T) in a triple-zeta basis, and MP2 in a quadruple-zeta one, in the DFT code, 2 runs (12 to 13 atoms): 21 to 119 s each on 16 vCPUs (AMD EPYC).", "PBE0-D3(BJ) single points of the two unrelaxed fragments, in the DFT code (13 atoms): 67 s on 8 vCPUs (Intel Xeon)."]}